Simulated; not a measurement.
{"formula": "MnGeF6", "space_group": "P2_1/c", "property": "effective masses", "method": {"name": "r²SCAN+U without spin–orbit coupling or phonons, as the bare bands' conductivity masses, averaged over each edge's carriers at 300 K", "program": "The DFT code and BoltzTraP2 26.3.1"}, "notes": ["A carrier's mass is the harmonic mean over directions.", "The distance to the next band is the least at one k-point, among the states within 0.1 eV of the edge.", "The moments are held in their order, which a real crystal may have lost at 300 K. Another order, even of nearly the same energy, can halve or double a heavy mass.", "Values are capped at 50 mₑ. A heavier mass is only rough, and the interpolation's noise can make it far too light.", "These masses can depend strongly on the U, and with the same U two codes differed by a quarter in one of our tests. Real carriers in such a crystal may hop as small polarons, which are left out.", "Coordinates of k are in the reciprocal axes of the conventional cell.", "The remaining notes are on the crystal's structure and ground state.", "In our tests on five chlorides and bromides, the gap in r²SCAN with a U was up to 1.5 eV too narrow. We have tested no fluoride, whose gap may be several eV too narrow.", "r²SCAN+U can choose the wrong magnetic order, or give one to a crystal that really has none."], "caution": "Some of these results are doubtful; see the notes after them.", "values": {"electron_mass_mₑ": 0.61, "electron_masses_by_direction_mₑ": {"along b": 0.59, "at 2° from the normal to the ab plane": 0.6, "at 2° from a": 0.62}, "electron_density_of_states_mass_mₑ": 0.6, "effective_density_of_conduction_states_at_300_K_per_cm3": 1.2e+19, "conduction_bottom_at": "Γ", "distance_to_the_next_conduction_band_of_its_spin_eV": 1.42, "hole_mass_mₑ": 4.5, "hole_masses_by_direction_mₑ": {"along b": 2.4, "along a": 4.0, "normal to the ab plane": "over 50"}, "hole_density_of_states_mass_mₑ": 6.4, "effective_density_of_valence_states_at_300_K_per_cm3": 4e+20, "valence_top_at": "zone-boundary point k = (0, 0, 0.5)", "distance_to_the_next_valence_band_of_its_spin_eV": 0.13}, "structure": {"cell": {"a": 5.173, "b": 5.417, "c": 9.096, "beta": 124.39}, "sites": [["Mn", "2a", 0, 0, 0], ["Ge", "2d", 0.5, 0, 0.5], ["F", "4e", 0.163, 0.1773, 0.4468], ["F", "4e", 0.2771, 0.7197, 0.4477], ["F", "4e", 0.3791, 0.0229, 0.2718]], "relaxed_in": "r²SCAN+U (U = 1.7 eV on Mn)", "starting_structure": "a calculated one from the Alexandria database"}, "ground_state": {"method": "r²SCAN+U", "program": "dft", "energy_above_hull_meV_per_atom": 0, "magnetic_order": "antiferromagnetic"}, "notes_on_the_results": {"notes": ["The valence band comes within 0.02 eV of its top at Γ too.", "Holes, whose edge lies at the zone-boundary point k = (0, 0, 0.5): 2.38 mₑ along b, 3.95 along a and 3700 normal to the ab plane, with a harmonic mean of 4.45. Their band comes within 0.02 eV of that edge at Γ, where the gap counts as direct. Their density-of-states mass, with all bands and valleys, is 6.36 mₑ. At the edge's own wavevector, the next band of its spin lies 0.29 eV lower. Among the states within 0.1 eV of the edge, that vertical distance falls to about 0.13 eV."], "on_the_method": {"known_error": "We have no test on magnets or on bands as narrow as its holes', whose masses depend strongly on the functional and the U, and whose real carriers often hop as small polarons."}}, "run_times": {"this_property": ["r²SCAN+U single point with band energies, 5 runs (16 atoms, 200 k-points, spin-polarised): from 23 s (bands at 122 k-points) to 29 s (bands at 320 k-points) on 16 vCPUs (AMD EPYC), summing to 2.2 min.", "BoltzTraP2, band interpolation and Boltzmann transport (16 atoms, 6 bands, 650 irreducible k-points): 9 s on 4 vCPUs (AMD EPYC).", "Together these used 36 vCPU-minutes."]}}